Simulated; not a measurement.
{"formula": "K2ThSeS2", "space_group": "C2/m", "property": "lattice thermal conductivity", "of": {"temperature_K": 600}, "method": {"name": "the phonons' Boltzmann equation with three-phonon, four-phonon and isotope scattering, and wave-like tunnelling between branches, on forces from r²SCAN+rVV10", "program": "The DFT code, phono3py 4.13 and FourPhonon 1.3, with our own scripts for the force constants", "known_error": "In our test of r²SCAN near 300 K on 7 crystals with such strongly damped phonons, it was typically a factor of 1.4 from the measured value, and mostly too low."}, "notes": ["Se and S are ordered here on sites with like surroundings, over which a real sample may mix them at random. The conductivity is the ordered model's. Scattering by disorder is left out, so the disordered alloy's may be several times lower, above all where it mixes unlike masses.", "The conductivity is a mean over directions, for the perfect lattice as it is at 0 K, whether or not that survives to this temperature.", "The force constants were fitted to the forces in 118 randomly displaced supercells, with Born charges found by perturbation theory with r²SCAN.", "The strongest bonds set the cubic forces' share, which says little of a loosely held atom.", "The carriers' medians are weighted by the heat that each mode carries, and that of the free path needn't be the product of the other two. These medians follow whichever modes still carry the heat, so more scattering can raise them.", "Branches are counted from the lowest at each wavevector.", "The phonons' mesh has 810 wavevectors, and a listed mode's share of the heat is that of all its equivalent wavevectors together. The modes nearest Γ also stand for the longer waves that the mesh misses, so their shares, and those of the lowest frequencies, depend on the mesh. The four-phonon rates are sampled at random, so the lifetime and share of a mode that is scattered mostly that way can be far off.", "Tunnelling between branches is in the conductivity, and is left out of the shares of the heat and of the medians.", "An element's sites are numbered in the order in which the structure lists them.", "Wavevectors q are in the reciprocal axes of the conventional cell.", "The vibrations are calculated without spin–orbit coupling, which can shift them with such heavy atoms.", "The remaining notes are on the crystal's structure and ground state.", "The gap in r²SCAN+rVV10 is typically 20 to 30% too narrow, by our tests."], "caution": "Some of these results are doubtful; see the notes after them.", "values": {"conductivity_W_per_m_K": 0.85, "conductivity_by_axis_W_per_m_K": {"a": 1.0, "b": 0.89, "c": 0.63}, "principal_conductivities_W_per_m_K": [0.62, 0.89, 1.0], "isotopically_pure_conductivity_W_per_m_K": 0.85, "conductivity_in_100_nm_grains_W_per_m_K": 0.75, "conductivity_by_axis_within_one_100_nm_grain_W_per_m_K": {"a": 0.89, "b": 0.8, "c": 0.57}, "frequency_below_which_heat_is_carried_in_100_nm_grains_cm-1": {"50%": 43, "90%": 145}, "percent_of_heat_by_the_lowest_three_branches_in_100_nm_grains": 71, "lattice_thermal_diffusivity_mm2_per_s": 0.62, "isochoric_heat_capacity_MJ_per_m3_K": 1.37, "heat_carriers": {"median_free_path_nm": 9.8, "median_speed_km_per_s": 1.9, "median_lifetime_ps": 4.7, "percent_of_heat_capacity_that_carries_half_the_heat": 1.4}, "frequency_below_which_heat_is_carried_cm-1": {"50%": 40, "90%": 135}, "percent_of_heat_by_frequency_cm-1": {"0 to 25": 23, "25 to 50": 44, "50 to 75": 10, "75 to 100": 4, "100 to 125": 6, "125 to 150": 4, "150 to 175": 2, "175 to 200": 1, "200 to 225": 2, "over 225": 3}, "percent_of_heat_by_branch": {"1": 27, "2": 21, "3": 27, "4": 1, "5": 0, "6": 1, "7 to 36": 23}, "modes_that_carry_the_most_heat": [{"branch": 3, "at": "q = (1/9, 0, 0)", "equivalent_wavevectors": 2, "frequency_cm-1": 21, "speed_km_per_s": 3.9, "lifetime_ps": 30, "percent_of_heat": 3.6}, {"branch": 1, "at": "q = (0, 1/5, 1/9)", "equivalent_wavevectors": 4, "frequency_cm-1": 15, "speed_km_per_s": 2.3, "lifetime_ps": 25, "percent_of_heat": 1.9}, {"branch": 3, "at": "q = (0, 1/5, 0)", "equivalent_wavevectors": 2, "frequency_cm-1": 21, "speed_km_per_s": 4.0, "lifetime_ps": 13, "percent_of_heat": 1.7}, {"branch": 3, "at": "q = (1/9, 1/5, −1/9)", "equivalent_wavevectors": 4, "frequency_cm-1": 29, "speed_km_per_s": 3.7, "lifetime_ps": 8.3, "percent_of_heat": 1.6}, {"branch": 3, "at": "q = (0, 0, 1/9)", "equivalent_wavevectors": 2, "frequency_cm-1": 17, "speed_km_per_s": 3.4, "lifetime_ps": 17, "percent_of_heat": 1.6}, {"branch": 1, "at": "q = (1/9, 0, 1/9)", "equivalent_wavevectors": 2, "frequency_cm-1": 17, "speed_km_per_s": 2.1, "lifetime_ps": 54, "percent_of_heat": 1.4}, {"branch": 3, "at": "q = (1/9, 1/5, 0)", "equivalent_wavevectors": 4, "frequency_cm-1": 31, "speed_km_per_s": 4.0, "lifetime_ps": 6.7, "percent_of_heat": 1.4}, {"branch": 1, "at": "q = (1/9, 0, −1/9)", "equivalent_wavevectors": 2, "frequency_cm-1": 11, "speed_km_per_s": 2.0, "lifetime_ps": 40, "percent_of_heat": 1.2}], "heat_capacity_weighted_anharmonic_linewidth_percent_of_frequency": 7.2, "that_linewidth_without_four_phonon_scattering_percent": 2.9, "cubic_forces_at_classical_thermal_displacements_percent_of_harmonic": 29, "four_phonon_percent_of_heat_carrying_phonons_scattering": 21, "tunnelling_percent_of_conductivity": 23}, "structure": {"cell": {"a": 7.461, "b": 12.997, "c": 7.827, "beta": 109.2}, "sites": [["K", "2a", 0, 0, 0], ["K", "2d", 0, 0.5, 0.5], ["K", "4g", 0, 0.3378, 0], ["Th", "4h", 0, 0.1721, 0.5], ["Se", "4i", 0.2124, 0, 0.7196], ["S", "8j", 0.2424, 0.1845, 0.291]], "relaxed_in": "r²SCAN+rVV10", "starting_structure": "a calculated one, made by putting other elements into a structure from the Materials Project or the Crystallography Open Database and relaxing it with the learned potential PET-OMat"}, "ground_state": {"method": "r²SCAN+rVV10", "program": "dft", "energy_above_hull_meV_per_atom": 6, "magnetic_order": "none"}, "notes_on_the_results": {"notes": ["The direction of the lowest principal value lies 8° from the normal to a and b.", "The conductivity would be 33% higher without four-phonon scattering, and unchanged in the relaxation-time approximation.", "Our own correction for the longest sound waves, which phono3py's mesh samples poorly, gives 7% of the conductivity.", "The grains' walls are taken to scatter every phonon. The conductivity in grains includes 0.20 W/(m K) of tunnelling, which was calculated again with the walls' scattering added to the modes' widths. The values by axis within one grain include tunnelling.", "Tunnelling isn't calculated again for the mean values without four-phonon scattering and with one isotope of each element, but is held at 0.20 W/(m K).", "By the fitted force constants, the lowest optical mode at Γ is 63 cm⁻¹, with 85% of its kinetic energy on K (51% on K3 and 33% on K1) and 12% on Th; and the lowest mode of the waves that double the cell, at q = (0, 0, 1/2), is 33 cm⁻¹, moving the atoms mostly along a, with 71% of its kinetic energy on Th and 16% on S. Under 40 cm⁻¹ the fit can be off by tens of cm⁻¹, and can hide a weak instability. A mode can be low because its atoms are heavy, so these shares needn't show which atom is held most loosely.", "At 600 K its phonons are strongly damped. Heat then also shifts their frequencies, which is left out, and can change the value by a third or more.", "A separate calculation of its harmonic spectrum, by frozen waves, found no imaginary mode at its own wavevectors."]}, "run_times": {"this_property": ["Drawing of randomly displaced supercells: 2 s on 4 vCPUs (AMD EPYC).", "r²SCAN+rVV10 single point, 122 runs: from 7 s (36 atoms, 6 k-points) to 52 s (48 atoms, 6 k-points) on 16 vCPUs, summing to 47 min.", "r²SCAN DFPT permittivity and Born charges with their ground state (12 atoms, 3×3×3 k-mesh, further k-points of its own for the field's response): 17 s on 16 vCPUs (Intel Xeon).", "phono3py and FourPhonon, phonon Boltzmann transport with three-phonon scattering and randomly sampled four-phonon processes, after a fit of force constants to given forces (12 atoms, 810 three-phonon q-points): 8.2 min on 16 vCPUs (AMD EPYC).", "Together these used 15 vCPU-hours."]}}